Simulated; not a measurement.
{"formula": "HfZr6Zn5", "space_group": "Immm", "property": "plasma frequency and Fermi velocity", "method": {"name": "r²SCAN", "program": "The DFT code and BoltzTraP2 26.3.1", "known_error": "In our tests on 28 metals, its plasma frequencies missed the measured ones by 13% in the median and were mostly too high, most of all in the magnets Fe and FeSn, at 1.7 and 2.6 times the measured."}, "notes": ["BoltzTraP2 interpolated the bands from 1105 irreducible k-points. The sums over the Fermi surface are at 300 K, without spin–orbit coupling. The plasma frequency is Drude's, unscreened. All electrons are taken to have one mean free path λ, which isn't calculated. Correlations that make electrons heavier are left out."], "values": {"plasma_frequency_eV": 2.45, "rms_fermi_velocity_1e5_m_per_s": 2.46, "resistivity_times_mean_free_path_1e-16_ohm_m2": 21.9, "lowest_plasma_frequency_eV": 2.31, "highest_plasma_frequency_eV": 2.65, "resistivity_times_mean_free_path_along_best_axis_1e-16_ohm_m2": 19.6, "resistivity_times_mean_free_path_along_worst_axis_1e-16_ohm_m2": 23.2}, "structure": {"cell": {"a": 4.448, "b": 7.688, "c": 13.412}, "sites": [["Hf", "2a", 0, 0, 0], ["Zr", "4h", 0, 0.2303, 0.5], ["Zr", "8l", 0, 0.2589, 0.1685], ["Zn", "2d", 0.5, 0, 0.5], ["Zn", "4i", 0, 0, 0.3246], ["Zn", "4j", 0.5, 0, 0.156]], "relaxed_in": "r²SCAN", "starting_structure": "a calculated one from the Alexandria database"}, "ground_state": {"method": "r²SCAN", "program": "dft", "energy_above_hull_meV_per_atom": 76, "magnetic_order": "none"}, "notes_on_the_results": {"notes": ["The plasma frequency is 2.65 eV along c, 2.37 along b and 2.31 along a, with a root mean square of 2.45. On their own k-mesh, these sums have 0.72 states per eV and atom at the Fermi level.", "The resistivity times λ is 19.6 × 10⁻¹⁶ Ω m² along c, 23.2 along a and 23.2 along b, with a harmonic mean of 21.9."]}, "run_times": {"this_property": ["r²SCAN single point with band energies, 7 runs (12 atoms, 225 k-points): from 11 s (bands at 64 k-points) to 44 s (bands at 1,105 k-points) on 16 vCPUs (AMD EPYC), summing to 2.8 min.", "BoltzTraP2, band interpolation and Boltzmann transport, 4 runs (12 atoms, 9 bands): from 3 s (64 irreducible k-points) to 8 s (1,105 irreducible k-points) on 4 vCPUs (AMD EPYC), summing to 18 s.", "Together these used 46 vCPU-minutes."]}}